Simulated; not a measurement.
{"formula": "Fe3(AsO4)2(O2)4", "space_group": "P-1", "property": "relaxed structure and formation energy", "method": {"name": "r²SCAN+U (U = 2.5 eV on Fe)", "program": "dft", "known_error": "On oxides and halides with a U in our tests, it missed measured formation enthalpies by 0.03 eV per atom and volumes by 1% on average. Its competing phases and elements may have used any of our builds. Put on one zero, their energies agreed within 0.13 meV per atom in nine of ten, but about one magnetic run in fifty ended in another state."}, "notes": ["A learned potential took the relaxation's first steps, and DFT finished it. No distortion of lower symmetry was looked for, except any that an order of spins or orbitals brings, so the crystal may be unstable against one.", "The hull is built from a list of measured and predicted phases of these elements, in the same method. Most of those were relaxed by a learned potential and then loosely by DFT, which in a few left the potential's cell as it was.", "The energies of the metals with a U, and of O₂, F₂ and Cl₂, each have a shift that is fitted to measured formation enthalpies.", "A label such as Fe1 counts that element's sites, in the structure's order.", "The formation energy is relative to Fe's fitted energy, black As (not its usual form) and O₂'s fitted energy.", "A non-collinear magnetic order, of which none was calculated, may be lower.", "Its gap is called direct or indirect in the zone of the magnetic cell, which is twice as large as the crystal's primitive cell and folds its bands.", "In our tests on oxides, the gap in r²SCAN with a U missed measured ones by 0.5 eV on average, and was about as often too wide as too narrow.", "r²SCAN+U can choose the wrong magnetic order, or give one to a crystal that really has none."], "caution": "Some of these results are doubtful; see the notes after them.", "values": {"formation_energy_eV_per_atom": -0.933, "energy_above_hull_meV_per_atom": 151, "band_gap_eV": 0.67, "gap_is_direct": false, "least_direct_gap_eV": 0.68, "density_g_per_cm3": 3.69, "volume_Å3_per_atom": 12.28, "magnetic_order": "antiferromagnetic", "kind_of_order_is_decided_in_this_method": null, "net_moment_μB_per_formula_unit": 0.0, "dimensions_of_bonding": 3, "is_polar": false, "nearest_neighbours_Å": {"O–O": 1.24, "As–O": 1.67, "Fe–O": 1.9}, "neighbours": {"Fe1 and Fe2": "6 O at 1.90 to 2.24 Å [FeO₆ octahedron, uneven bonds, angles 70 to 110°; more O from 2.85 Å]", "As": "4 O at 1.67 to 1.73 Å [AsO₄ tetrahedron, angles 107 to 114°]", "O1, O2, O4 and O5": "1 O at 1.24 to 1.28 Å and 1 Fe at 2.01 to 2.24 Å (O–O–Fe 117 to 121°)", "O3": "1 As at 1.73 Å and 2 Fe at 2.03 and 2.15 Å", "O6, O7 and O8": "1 As at 1.67 to 1.69 Å and 1 Fe at 1.90 to 1.93 Å (As–O–Fe 126 to 139°)"}, "shortest_distances_of_other_pairs_Å": {"Fe–Fe": 3.02}, "lowest_mixture_of_other_formulas": [{"formula": "FeAsO4", "space_group": "Pbcn", "share_of_atoms": 0.571, "formation_energy_eV_per_atom": -1.542, "structure_is_from": "our own calculations"}, {"formula": "O2", "share_of_atoms": 0.309}, {"formula": "Fe2O3", "space_group": "R-3c", "share_of_atoms": 0.119, "formation_energy_eV_per_atom": -1.703, "structure_is_from": "the Materials Project"}], "energy_above_that_mixture_meV_per_atom": 151}, "structure": {"cell": {"a": 4.716, "b": 7.213, "c": 7.915, "alpha": 99.16, "beta": 93.34, "gamma": 102.89}, "sites": [["Fe", "1a", 0, 0, 0], ["Fe", "2i", 0.0314, 0.6545, 0.3898], ["As", "2i", 0.4514, 0.3097, 0.3147], ["O", "2i", 0.0222, 0.0841, 0.661], ["O", "2i", 0.082, 0.7128, 0.0294], ["O", "2i", 0.1484, 0.3831, 0.3873], ["O", "2i", 0.1898, 0.0887, 0.7962], ["O", "2i", 0.2298, 0.6982, 0.1595], ["O", "2i", 0.3257, 0.4964, 0.7403], ["O", "2i", 0.3478, 0.138, 0.1397], ["O", "2i", 0.3997, 0.7754, 0.5243]], "relaxed_in": "r²SCAN+U (U = 2.5 eV on Fe)", "before_relaxation": {"source": "a calculated one from the Alexandria database", "space_group": "C2/m", "cell": {"a": 10.618, "b": 11.321, "c": 4.812, "beta": 105.24}, "sites": [["Fe", "2a", 0, 0, 0], ["Fe", "4g", 0, 0.3652, 0], ["As", "4i", 0.3246, 0, 0.4326], ["O", "4i", 0.1601, 0, 0.2952], ["O", "4i", 0.3971, 0, 0.1409], ["O", "8j", 0.066, 0.1324, 0.7725], ["O", "8j", 0.11, 0.2313, 0.8939], ["O", "8j", 0.1295, 0.3726, 0.3746]]}}, "notes_on_the_results": {"notes": ["The crystal's relaxation began in space group C2/m with 21 atoms in the primitive cell, and didn't keep that symmetry.", "Through its 6 O, Fe1 shares corners with 2 As. Through its 6 O, Fe2 shares an edge with 1 Fe, and corners with 4 As. Through its 4 O, As shares corners with 5 Fe.", "Another structure of this formula, one from the Materials Project in space group P1, lies 9 meV per atom below the crystal. That structure has a formation energy of −0.942 eV per atom and 13.9 Å³ per atom, and is listed with 21 atoms in its primitive cell. On its own mesh of k-points, that structure's gap is 1.4 eV in r²SCAN+U (a full calculation may find another magnetic order, and a gap that differs by about 1 eV).", "The FeAsO₄ in the mixture lies 3 meV per atom below a measured form, which is in space group P2_1/c (COD 1544550).", "The crystal holds O₂ or O₃ units that are hardly reduced. They gain from oxygen's fitted energy without having reacted, so it looks more stable than it is.", "Against the structure on which the magnetic orders were first compared, the lowest one's relaxation strains the crystal by up to 3.2% and shifts atoms by up to 0.12 Å.", "Occupations of the d shells' natural orbitals, out of 1 for each spin, with U = 2.5 eV on Fe: Fe1, majority 1.00 × 2, 0.99 × 2, 0.94 and minority 0.49, 0.25, 0.12, 0.08, 0.06; Fe2, majority 1.00 × 2, 0.99 × 2, 0.97 and minority 0.31, 0.25, 0.12, 0.09, 0.07."]}, "run_times": {"relaxation_and_ground_state": ["The learned potential PET-OMat, first guess at the structure, which DFT may not use (21 atoms): 11 s on 4 vCPUs (AMD EPYC).", "r²SCAN+U single point, 5 runs (21 atoms): from 19 s to 28 s (both of those: 36 k-points, spin-polarised) on 4 vCPUs, summing to 1.9 min.", "r²SCAN+U single point, 78 runs (spin-polarised): from 9 s (21 atoms, 36 k-points) to 8.3 min (42 atoms, 84 k-points) on 16 vCPUs (Intel Xeon), summing to 72 min.", "r²SCAN+U search for the lowest filling of the orbitals, 4 runs (spin-polarised, light settings): from 29 s (42 atoms, 9 k-points) to 3.2 min (21 atoms, 12 k-points) on 4 vCPUs, summing to 6.2 min.", "r²SCAN+U single point, 3 runs (21 atoms): from 12 s (48 k-points, light settings) to 23 s (36 k-points, spin-polarised) on 4 vCPUs (AMD EPYC), summing to 56 s.", "r²SCAN+U single point, 23 runs (spin-polarised): from 7 s (21 atoms, 48 k-points, light settings) to 75 s (42 atoms, 75 k-points) on 16 vCPUs (AMD EPYC), summing to 6.3 min.", "r²SCAN+U relaxation, 5 runs (spin-polarised): from 41 s (42 atoms, 45 k-points, 7 steps) to 90 s (42 atoms, 40 k-points, 10 steps) on 16 vCPUs (AMD EPYC), summing to 5.2 min.", "r²SCAN+U relaxation, 19 runs (spin-polarised): from 32 s (42 atoms, 40 k-points, 2 steps) to 7.8 min (42 atoms, 45 k-points, 17 steps) on 16 vCPUs (Intel Xeon), summing to 48 min.", "r²SCAN+U single point, 5 runs (spin-polarised, light settings): from 3.0 min (42 atoms, 48 k-points) to 8.2 min (21 atoms, 90 k-points) on 16 vCPUs (Intel Xeon), summing to 28 min.", "r²SCAN+U single point with band energies, 2 runs (42 atoms, 84 k-points, spin-polarised): 4.3 min (bands at 49 k-points) and 5.7 min (bands at 176 k-points) on 16 vCPUs (Intel Xeon).", "Together these used 46 vCPU-hours."]}}